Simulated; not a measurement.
{"formula": "W2CoRh", "space_group": "I4/mmm", "property": "plasma frequency and Fermi velocity", "method": {"name": "r²SCAN", "program": "The DFT code and BoltzTraP2 26.3.1", "known_error": "In our tests on 28 metals, its plasma frequencies missed the measured ones by 13% in the median and were mostly too high, most of all in the magnets Fe and FeSn, at 1.7 and 2.6 times the measured."}, "notes": ["BoltzTraP2 interpolated the bands from 440 irreducible k-points. The sums over the Fermi surface are at 300 K, without spin–orbit coupling. The plasma frequency is Drude's, unscreened. All electrons are taken to have one mean free path λ, which isn't calculated. Correlations that make electrons heavier are left out.", "These are the figures of the magnetic order that is given, and can change much with that order.", "The remaining notes are on the crystal's structure and ground state.", "r²SCAN puts the magnetic metals Cr, Fe and Co too low in energy beside many of their compounds, so one that has been made can seem unstable, most of all where that element is among its competing phases.", "r²SCAN can give a metal moments that are too large, or that the real one lacks, and can choose the wrong order."], "values": {"plasma_frequency_eV": 5.69, "rms_fermi_velocity_1e5_m_per_s": 5.82, "resistivity_times_mean_free_path_1e-16_ohm_m2": 9.96, "lowest_plasma_frequency_eV": 4.55, "highest_plasma_frequency_eV": 6.18, "resistivity_times_mean_free_path_along_best_axis_1e-16_ohm_m2": 8.42, "resistivity_times_mean_free_path_along_worst_axis_1e-16_ohm_m2": 15.7}, "structure": {"cell": {"a": 3.807, "c": 7.661}, "sites": [["W", "4d", 0, 0.5, 0.25], ["Co", "2a", 0, 0, 0], ["Rh", "2b", 0, 0, 0.5]], "relaxed_in": "r²SCAN", "starting_structure": "a calculated one from the Alexandria database"}, "ground_state": {"method": "r²SCAN", "program": "dft", "energy_above_hull_meV_per_atom": 140, "magnetic_order": "antiferromagnetic"}, "notes_on_the_results": {"notes": ["The plasma frequency is 6.18 eV in the ab plane and 4.55 along c, with a root mean square of 5.69. On their own k-mesh, these sums have 0.51 states per eV and atom at the Fermi level.", "The resistivity times λ is 8.42 × 10⁻¹⁶ Ω m² in the ab plane and 15.7 along c, with a harmonic mean of 9.96."]}, "run_times": {"this_property": ["r²SCAN single point with band energies, 5 runs (8 atoms, 1,944 k-points, spin-polarised): from 25 s (bands at 175 k-points) to 60 s (bands at 320 k-points) on 16 vCPUs (Intel Xeon), summing to 3.3 min.", "BoltzTraP2, band interpolation and Boltzmann transport, 3 runs (8 atoms, 16 bands): from 17 s (75 irreducible k-points) to 25 s (440 irreducible k-points) on 4 vCPUs (AMD EPYC), summing to 62 s.", "Together these used 57 vCPU-minutes."]}}